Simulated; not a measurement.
{"formula": "Fe2SbSe3", "space_group": "Pm", "property": "plasma frequency and Fermi velocity", "method": {"name": "r²SCAN", "program": "The DFT code and BoltzTraP2 26.3.1", "known_error": "In our tests on 28 metals, its plasma frequencies missed the measured ones by 13% in the median and were mostly too high, most of all in the magnets Fe and FeSn, at 1.7 and 2.6 times the measured."}, "notes": ["BoltzTraP2 interpolated the bands from 621 irreducible k-points. The sums over the Fermi surface are at 300 K, without spin–orbit coupling. The plasma frequency is Drude's, unscreened. All electrons are taken to have one mean free path λ, which isn't calculated. Correlations that make electrons heavier are left out.", "These are the figures of the magnetic order that is given, and can change much with that order.", "The remaining notes are on the crystal's structure and ground state.", "A non-collinear magnetic order, of which none was calculated, may be lower.", "Without a U, r²SCAN can turn an insulating sulfide or selenide with moments into a metal, as r²SCAN did GaV₄S₈ in our tests, though most such metals had no gap in HSE06 either.", "r²SCAN can give a metal moments that are too large, or that the real one lacks, and can choose the wrong order."], "values": {"plasma_frequency_eV": 2.22, "rms_fermi_velocity_1e5_m_per_s": 2.64, "resistivity_times_mean_free_path_1e-16_ohm_m2": 28.1, "lowest_plasma_frequency_eV": 1.53, "highest_plasma_frequency_eV": 2.74, "resistivity_times_mean_free_path_along_best_axis_1e-16_ohm_m2": 17.6, "resistivity_times_mean_free_path_along_worst_axis_1e-16_ohm_m2": 57.6}, "structure": {"cell": {"a": 5.356, "b": 3.63, "c": 6.289, "beta": 95.91}, "sites": [["Fe", "1a", 0, 0, 0], ["Fe", "1b", 0.472, 0.5, 0.5227], ["Sb", "1a", 0.7888, 0, 0.3729], ["Se", "1a", 0.198, 0, 0.6468], ["Se", "1b", 0.267, 0.5, 0.1609], ["Se", "1b", 0.713, 0.5, 0.8631]], "relaxed_in": "r²SCAN", "starting_structure": "a calculated one from the Open Quantum Materials Database"}, "ground_state": {"method": "r²SCAN", "program": "dft", "energy_above_hull_meV_per_atom": 157, "magnetic_order": "antiferromagnetic"}, "notes_on_the_results": {"notes": ["The plasma frequency is 2.74 eV along b, 2.20 at 8° from [101] and 1.53 at 18° from [10−1], with a root mean square of 2.22. On their own k-mesh, these sums have 0.55 states per eV and atom at the Fermi level.", "The resistivity times λ is 17.6 × 10⁻¹⁶ Ω m² along b, 30.5 at 13° from [101] and 57.6 at 22° from [10−1], with a harmonic mean of 28.1."]}, "run_times": {"this_property": ["r²SCAN single point with band energies, 6 runs (12 atoms, 378 k-points, spin-polarised): from 61 s (bands at 240 k-points) to 2.0 min (bands at 320 k-points) on 16 vCPUs (AMD EPYC), summing to 8.6 min.", "BoltzTraP2, band interpolation and Boltzmann transport, 3 runs (12 atoms, 16 bands): from 4 s (88 irreducible k-points) to 5 s (621 irreducible k-points) on 4 vCPUs (Intel Xeon), summing to 13 s.", "Together these used 2.3 vCPU-hours."]}}